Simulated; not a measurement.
{"formula": "CuAlTeO6", "space_group": "P4_2nm", "property": "Bader charges", "method": {"name": "r²SCAN, with Bader's analysis of the density", "program": "our DFT code", "known_error": "In our tests on over 100 crystals, our DFT code's and VASP's mean charges of an element differed by 0.01 e in the median, and by about 0.3 e at most, in perchlorates, where our DFT code's match a calculation with all the electrons."}, "notes": ["A Bader charge is not an oxidation state: in a salt it's usually smaller, and in an alloy it also counts how the atoms share the space.", "Our own script averages the atoms' charges, and gives any maximum of the density on a bond between two like atoms of a non-metal or metalloid to those atoms.", "The values leave out spin–orbit coupling.", "The remaining notes are on the crystal's structure and ground state.", "r²SCAN can choose the wrong magnetic order, or give one to a crystal that really has none."], "caution": "The crystal's structure or ground state is in some doubt; see the notes after the results.", "structure": {"cell": {"a": 4.494, "c": 8.86}, "sites": [["Cu", "2a", 0, 0, 0], ["Al", "2a", 0, 0, 0.33], ["Te", "2a", 0, 0, 0.6658], ["O", "4c", 0.1901, 0.1901, 0.4972], ["O", "4c", 0.1957, 0.1957, 0.1713], ["O", "4c", 0.1988, 0.1988, 0.8285]], "relaxed_in": "r²SCAN", "starting_structure": "a calculated one from the Alexandria database"}, "values": {"mean_charges_e": {"Cu": 1.55, "Al": 2.6, "Te": 3.49, "O": -1.27}, "mean_basin_volumes_Å3": {"Cu": 7.5, "Al": 3.2, "Te": 8.4, "O": 11.7}}, "ground_state": {"method": "r²SCAN", "program": "our DFT code", "energy_above_hull_meV_per_atom": 21, "magnetic_order": "antiferromagnetic"}, "notes_on_the_results": {"notes": ["The remaining notes are on the crystal's structure and ground state.", "Without a U, the gap in r²SCAN of a compound with moments on an open d shell can be several times too narrow."]}, "run_times": {"this_property": ["Our DFT code, r²SCAN single point with Bader charges (36 atoms, 108 k-points, spin-polarised): 67 s on 16 vCPUs (AMD EPYC)."]}}